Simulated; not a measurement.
{"formula": "AgS2", "space_group": "Cc", "property": "relaxed structure and formation energy", "method": {"name": "r²SCAN", "program": "dft", "known_error": "On compounds other than oxides and halides in our tests, it missed measured formation enthalpies by 0.06 eV per atom and volumes by 1.6% on average. Its competing phases and elements may have used any of our builds. Put on one zero, their energies agreed within 0.13 meV per atom in nine of ten, but about one magnetic run in fifty ended in another state."}, "notes": ["The hull is built from a list of measured and predicted phases of these elements, in the same method. Most of those were relaxed by a learned potential and then loosely by DFT, which in a few left the potential's cell as it was.", "In our tests the cohesive energies of 22 transition metals missed by 0.4 eV per atom on average, and a compound carries its elements' errors in proportion.", "A label such as Ag1 counts that element's sites, in the structure's order.", "The formation energy is relative to fcc Ag and orthorhombic S₈.", "r²SCAN puts Cu's and Ag's filled d levels too high, so such a compound's gap is typically 0.6 to 1.1 eV too narrow, and can close."], "values": {"formation_energy_eV_per_atom": -0.005, "energy_above_hull_meV_per_atom": 75, "cohesive_energy_eV_per_atom": 2.93, "band_gap_eV": 1.82, "gap_is_direct": false, "least_direct_gap_eV": 1.86, "density_g_per_cm3": 4.39, "volume_Å3_per_atom": 21.68, "magnetic_order": "none", "dimensions_of_bonding": 3, "is_polar": true, "nearest_neighbours_Å": {"S–S": 2.04, "Ag–S": 2.49}, "neighbours": {"Ag1": "4 S at 2.49 to 2.76 Å [AgS₄, with angles of 92 to 140°]", "Ag2": "4 S at 2.51 to 2.64 Å [AgS₄, with angles of 100, 105 and 136°]", "S1": "3 S (1 at 2.04, 1 at 2.07 and 1 at 2.10 Å)", "S2": "1 S at 2.10 Å and 3 Ag (1 at 2.49, 1 at 2.56 and 1 at 2.64 Å)", "S3": "1 S at 2.04 Å and 2 Ag at 2.51 and 2.59 Å", "S4": "1 S at 2.07 Å and 3 Ag (1 at 2.57, 1 at 2.62 and 1 at 2.76 Å)"}, "shortest_distances_of_other_pairs_Å": {"Ag–Ag": 3.58}, "lowest_mixture_of_other_formulas": [{"formula": "Ag2S", "space_group": "Cmcm", "share_of_atoms": 0.5, "formation_energy_eV_per_atom": -0.125, "structure_is_from": "the Materials Project"}, {"formula": "S", "share_of_atoms": 0.5}], "energy_above_that_mixture_meV_per_atom": 57}, "structure": {"cell": {"a": 6.387, "b": 11.119, "c": 7.864, "beta": 111.32}, "sites": [["Ag", "4a", 0, 0.0403, 0], ["Ag", "4a", 0.0348, 0.3029, 0.548], ["S", "4a", 0.0312, 0.3655, 0.0825], ["S", "4a", 0.3825, 0.3811, 0.1823], ["S", "4a", 0.4258, 0.0135, 0.1821], ["S", "4a", 0.4682, 0.2767, 0.7259]], "relaxed_in": "r²SCAN", "before_relaxation": {"source": "a calculated one from the Open Quantum Materials Database", "space_group": "Cc", "cell": {"a": 6.432, "b": 11.204, "c": 7.973, "beta": 110.28}, "sites": [["Ag", "4a", 0, 0.0488, 0], ["Ag", "4a", 0.0297, 0.2932, 0.5381], ["S", "4a", 0.0285, 0.375, 0.0761], ["S", "4a", 0.3774, 0.3877, 0.1775], ["S", "4a", 0.4212, 0.0231, 0.1728], ["S", "4a", 0.4555, 0.2676, 0.7124]]}}, "notes_on_the_results": {"notes": ["DFT reaches this structure both by itself and after a learned potential has taken the relaxation's first steps. No distortion of lower symmetry was looked for, except any that an order of spins or orbitals brings, so the crystal may be unstable against one.", "Through its 4 S, each Ag shares corners with 7 Ag (Ag–S–Ag 83 to 150°).", "The crystal lies 75 meV per atom above another structure of this formula, one built by analogy in space group Pa-3. That structure has a formation energy of −0.080 eV per atom and 19.8 Å³ per atom, and is listed with 12 atoms in its primitive cell. On its own mesh of k-points, that structure's gap is zero in r²SCAN.", "No moments survive from a start with parallel spins.", "The band gap is indirect, from a point near k = (0.31, 0.98, −0.47) to Γ. The least direct gap lies at Γ. Here k is in the reciprocal axes of the conventional cell."]}, "run_times": {"relaxation_and_ground_state": ["The learned potential PET-MAD, first guess at the structure, which DFT may not use (12 atoms): 11 s on 4 vCPUs (AMD EPYC).", "r²SCAN single point, 3 runs (12 atoms): from 15 s (40 k-points, spin-polarised) to 27 s (180 k-points) on 4 vCPUs (AMD EPYC), summing to 57 s.", "r²SCAN relaxation, 2 runs (12 atoms): 18 s (3×3×3 k-mesh, 6 steps) and 24 s (40 k-points, 8 steps) on 4 vCPUs (AMD EPYC).", "r²SCAN single point with band energies (12 atoms, 40 k-points, bands at 109 k-points): 12 s on 16 vCPUs (AMD EPYC).", "r²SCAN single point with band energies, 2 runs (12 atoms, 40 k-points): 15 s (bands at 17 k-points) and 30 s (bands at 44 k-points) on 4 vCPUs (AMD EPYC).", "Together these used 14 vCPU-minutes."]}}